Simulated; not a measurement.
{"formula": "SrCa2NpN4", "space_group": "Imma", "property": "magnetic ground state among collinear orders", "method": {"name": "r²SCAN", "program": "dft", "known_error": "On compounds of Ce, Yb and the actinides in our tests, it told rightly whether a magnet has a net moment or is an antiferromagnet in 29 of 41, and gave moments to 30 of 43 that have no magnetic order."}, "notes": ["The moments are spins alone, and a site's is that within a sphere whose radius is about 0.4 of its atom's shortest bond.", "A label such as N1 counts that element's sites, in the structure's order.", "The values with spin–orbit coupling rest on a further run, with no atom moved and the spins started along c. All the others leave it out. A small change in an actinide's spin doesn't show that the coupling matters little.", "A partly filled 5f shell has several states in r²SCAN, and a calculation can end in one that is up to 0.1 eV per atom above the lowest, with another gap and another ranking of the magnetic orders.", "The moments on neptunium are the spins alone, without the orbital moment, which opposes the spin and is usually as large or larger. The real moments on neptunium, and their order, may be quite different, or they may vanish.", "r²SCAN puts the filled 5f levels of neptunium too high and the empty ones too low, so the real gap may be much wider than r²SCAN's.", "With spin–orbit coupling a gap in r²SCAN is usually too narrow, so it needn't be nearer the real one than the gap without."], "caution": "Some of these results are doubtful; see the notes after them.", "values": {"magnetic_order": "antiferromagnetic", "kind_of_order_is_decided_in_this_method": true, "net_moment_μB_per_formula_unit": 0.0, "site_moments_μB": {"Np": [1.04, -1.04], "N1": [0.06, -0.06]}, "with_spin_orbit": {"sizes_of_spin_moments_μB": {"Np": 0.96}}, "without_it_on_the_same_k_points": {"sizes_of_spin_moments_μB": {"Np": 1.04}}, "list_of_orders": [{"order": "the ground state's order (spins opposed in all of the Np–Np pairs at 3.56 Å, none at 6.11 Å and none at 6.95 Å)", "energy_meV_per_magnetic_atom": -8.9}, {"order": "spins opposed in all of the Np–Np pairs at 3.56 Å, half at 6.11 Å and all at 6.95 Å", "energy_meV_per_magnetic_atom": -8.2}, {"order": "spins opposed in all of the Np–Np pairs at 3.56 Å, all at 6.11 Å and none at 6.95 Å", "energy_meV_per_magnetic_atom": -6.4}, {"order": "spins opposed in half of the Np–Np pairs at 3.56 Å, half at 6.11 Å and none at 6.95 Å", "energy_meV_per_magnetic_atom": -4.8}, {"order": "parallel spins", "energy_meV_per_magnetic_atom": 0}]}, "structure": {"cell": {"a": 6.946, "b": 7.121, "c": 10.053}, "sites": [["Sr", "4c", 0.25, 0.25, 0.25], ["Ca", "4a", 0, 0, 0], ["Ca", "4d", 0.25, 0.25, 0.75], ["Np", "4b", 0, 0, 0.5], ["N", "8h", 0, 0.0081, 0.6982], ["N", "8i", 0.2316, 0.25, 0.5039]], "relaxed_in": "r²SCAN", "starting_structure": "a calculated one from the Alexandria database"}, "ground_state": {"method": "r²SCAN", "program": "dft", "energy_above_hull_meV_per_atom": 69}, "notes_on_the_results": {"notes": ["By their coarse meshes of k-points, the list's energies can be several meV off.", "Spins are opposed in all of the Np–Np pairs at 3.56 Å. The spins form alternating (010) layers, 3.6 Å apart.", "This is the lowest state found from ten collinear starts. The list's distances and energies, per Np, are from rougher runs with fewer k-points, on the structure relaxed from parallel spins. With the full k-points, and relaxed only where that promised a gain, this state lies 8.9 meV per Np below parallel spins. Relaxing this order promised next to no gain, so its structure is the one to which the parallel start relaxed. The list leaves out further states, from −4.8 up."]}}